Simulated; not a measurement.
{"formula": "K3ScSb2O6", "space_group": "P-3m1", "property": "phonon spectrum", "method": {"name": "harmonic phonons by finite displacements in r²SCAN", "program": "The DFT code for the forces and phonopy 4.13 for the interpolation, with our own scripts for the force constants and sums", "known_error": "In our tests of r²SCAN on insulators without moments, the highest optical frequency at Γ, without any longitudinal shift, was typically 1.3% from the measured one (91 crystals) and the entropy at 298 K 1.2% (62), with nine in ten within about 6 and 4%, but one soft polar mode was 30% too low."}, "notes": ["The force constants are from frozen waves at 4 distinct wavevectors, on a superlattice that is at least 11 Å across.", "The LO–TO splitting is from Born charges and ε∞ found by perturbation theory with r²SCAN.", "The sums over the modes are given whether or not the crystal survives to each temperature, and leave out anharmonicity and thermal expansion.", "An instability between the calculated wavevectors could be missed, as could a weak one to a uniform strain.", "The Debye temperature is that of a Debye spectrum with the same mean frequency, and can lie far from the usual one, which rests on the sound waves.", "The dispersion's lines are in the reciprocal axes of the conventional cell, and run from Γ up to the wave that doubles the primitive cell. A point with * is interpolated, which is least sure for the lowest branches, and can make a real mode imaginary. At ζ = 0 the longitudinal modes have their shift for that direction.", "The values leave out spin–orbit coupling.", "The remaining notes are on the crystal's structure and ground state.", "The gap in r²SCAN is typically 20 to 30% too narrow, by our tests."], "structure": {"cell": {"a": 5.884, "c": 7.002}, "sites": [["K", "1a", 0, 0, 0], ["K", "2d", "1/3", "2/3", 0.3512], ["Sc", "1b", 0, 0, 0.5], ["Sb", "2d", "1/3", "2/3", 0.8139], ["O", "6i", 0.1675, 0.8325, 0.6805]], "relaxed_in": "r²SCAN", "starting_structure": "a calculated one from the Alexandria database"}, "values": {"has_imaginary_modes": false, "highest_frequency_cm-1": 804, "optical_frequencies_at_gamma_cm-1": [80, 110, 110, 125, 125, 127, 127, 134, 134, 137, 144, 147, 153, 153, 175, 187, 195, 195, 269, 269, 276, 276, 304, 318, 318, 322, 372, 618, 618, 619, 619, 727, 803], "frequencies_at_zone_boundary_cm-1": {"A": [42, 42, 71, 80, 81, 81, 122, 122, 132, 132, 146, 146, 147, 149, 152, 152, 163, 167, 178, 198, 198, 270, 270, 275, 275, 297, 317, 317, 370, 408, 618, 618, 619, 619, 783, 804], "M": [67, 76, 94, 94, 114, 121, 121, 123, 128, 131, 134, 136, 138, 155, 170, 171, 185, 188, 191, 237, 241, 243, 247, 263, 277, 290, 303, 313, 348, 390, 621, 622, 638, 728, 748, 794], "L": [78, 85, 88, 97, 115, 121, 122, 125, 128, 130, 136, 145, 151, 162, 167, 172, 183, 185, 193, 235, 244, 244, 246, 250, 274, 288, 299, 313, 352, 385, 619, 623, 644, 729, 730, 793]}, "dispersion_cm-1": {"(ζ, 0, 0)": {"ζ = 0": [0, 0, 0, 80, 110, 110, 125, 125, 127, 127, 134, 137, 144, 147, 148, 153, 153, 175, 187, 195, 197, 269, 276, 276, 304, 318, 318, 322, 352, 372, 618, 619, 619, 727, 743, 803], "ζ = 1/4*": [38, 51, 87, 98, 115, 117, 121, 125, 128, 135, 135, 136, 139, 142, 146, 159, 179, 180, 184, 202, 220, 263, 265, 271, 291, 301, 316, 319, 342, 385, 620, 620, 629, 728, 745, 798], "ζ = 1/2": [67, 76, 94, 94, 114, 121, 121, 123, 128, 131, 134, 136, 138, 155, 170, 171, 185, 188, 191, 237, 241, 243, 247, 263, 277, 290, 303, 313, 348, 390, 621, 622, 638, 728, 748, 794]}, "(ζ, ζ, 0)": {"ζ = 0": [0, 0, 0, 80, 110, 110, 125, 125, 127, 127, 134, 137, 144, 147, 148, 153, 153, 175, 187, 195, 197, 269, 276, 276, 304, 318, 318, 322, 352, 372, 618, 619, 619, 727, 743, 803], "ζ = 1/3*": [72, 97, 97, 114, 116, 116, 123, 123, 126, 128, 128, 133, 155, 159, 159, 168, 178, 178, 215, 215, 237, 255, 261, 261, 286, 292, 292, 303, 369, 369, 620, 620, 642, 738, 738, 794], "ζ = 1/2": [67, 76, 94, 94, 114, 121, 121, 123, 128, 131, 134, 136, 138, 155, 170, 171, 185, 188, 191, 237, 241, 243, 247, 263, 277, 290, 303, 313, 348, 390, 621, 622, 638, 728, 748, 794]}, "(0, 0, ζ)": {"ζ = 0": [0, 0, 0, 80, 110, 110, 125, 125, 127, 127, 134, 134, 137, 147, 151, 153, 153, 184, 187, 195, 195, 269, 269, 276, 276, 306, 318, 318, 372, 404, 618, 618, 619, 619, 786, 803], "ζ = 1/4*": [27, 27, 48, 80, 95, 95, 124, 124, 132, 132, 140, 140, 142, 147, 152, 152, 156, 177, 183, 196, 196, 270, 270, 275, 275, 302, 317, 317, 371, 406, 618, 618, 619, 619, 784, 804], "ζ = 1/2": [42, 42, 71, 80, 81, 81, 122, 122, 132, 132, 146, 146, 147, 149, 152, 152, 163, 167, 178, 198, 198, 270, 270, 275, 275, 297, 317, 317, 370, 408, 618, 618, 619, 619, 783, 804]}}, "density_of_states": {"bin_width_cm-1": 50, "percent_of_modes": [1, 8, 29, 15, 7, 14, 6, 5, 0, 0, 0, 0, 8, 1, 4, 3, 1]}, "mean_frequency_cm-1": 272, "mean_frequency_by_element_cm-1": {"K": 139, "Sc": 264, "Sb": 183, "O": 370}, "debye_temperature_of_the_mean_frequency_K": 522, "widest_gap_cm-1": 210, "branch_groups": [{"branches": 30, "range_cm-1": [0, 408], "kinetic_energy_percent": {"O": 42, "K": 30, "Sb": 18}}, {"branches": 6, "range_cm-1": [618, 804], "kinetic_energy_percent": {"O": 92}}], "zero_point_energy_meV_per_atom": 50.6, "vibrational_free_energy_meV_per_atom": {"50 K": 50, "100 K": 48, "200 K": 34, "298 K": 11, "600 K": -99, "1000 K": -302}, "vibrational_entropy_J_per_K_mol_atoms": {"50 K": 2.1, "100 K": 8.0, "200 K": 18.6, "298 K": 26.5, "600 K": 42.2, "1000 K": 54.6}, "isochoric_heat_capacity_J_per_K_mol_atoms": {"50 K": 5.0, "100 K": 12.1, "200 K": 18.3, "298 K": 21.0, "600 K": 23.7, "1000 K": 24.5}, "isochoric_specific_heat_at_298_K_J_per_g_K": 0.502, "mean_on_site_force_constant_N_per_m": {"K": 48, "Sc": 206, "Sb": 420, "O": 177}, "rms_displacement_along_one_axis_at_298_K_Å": {"K": 0.113, "Sc": 0.079, "Sb": 0.077, "O": 0.114}, "rms_displacement_along_one_axis_at_0_K_Å": {"K": 0.058, "Sc": 0.042, "Sb": 0.034, "O": 0.066}, "rms_displacement_by_axis_at_298_K_Å": {"K": {"c": 0.106, "perpendicular to c": 0.116}, "Sc": {"c": 0.088, "perpendicular to c": 0.073}, "Sb": {"c": 0.078, "perpendicular to c": 0.077}, "O": {"c": 0.123, "perpendicular to c": 0.109}}}, "ground_state": {"method": "r²SCAN", "program": "dft", "energy_above_hull_meV_per_atom": 0, "magnetic_order": "none"}, "notes_on_the_results": {"notes": ["The optical frequencies at Γ are without the shift of the longitudinal modes, which takes none above the highest.", "The zone's boundary is listed only where a wave doubles the cell. The softest mode there has 51% of its kinetic energy on Sb, 19% on K, 19% on O and 11% on Sc, and moves the atoms mostly perpendicular to c."]}, "run_times": {"this_property": ["r²SCAN single point (12 atoms, 144 k-points): 12 s on 4 vCPUs (Intel Xeon).", "r²SCAN single point, 41 runs: from 6 s (12 atoms, 144 k-points) to 90 s (24 atoms, 72 k-points) on 16 vCPUs, summing to 15 min.", "r²SCAN DFPT permittivity and Born charges with their ground state (12 atoms, 4×4×4 k-mesh, further k-points of its own for the field's response): 11 s on 16 vCPUs (Intel Xeon).", "phonopy, phonon spectrum and thermal properties from given force constants (12 atoms): 4 s on 4 vCPUs (AMD EPYC).", "phonopy, phonon density of states from given force constants (12 atoms): 3 s on 4 vCPUs (AMD EPYC).", "phonopy, phonon dispersion from given force constants (12 atoms): 2 s on 4 vCPUs (AMD EPYC).", "Together these used 4.0 vCPU-hours."]}}